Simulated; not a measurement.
{"formula": "CdCr2S4", "space_group": "Fd-3m", "property": "sound speeds, the Debye temperature, and rough estimates of the thermal conductivity", "method": {"name": "Christoffel's equation for sound, starting from the crystal as relaxed in revTPSS", "program": "VASP 6.6.1", "in_general": "The elastic constants, from strained cells in the ground state's own method, give the speeds and the Debye temperature. Cahill's model gives the conductivity of a glass, and Slack's formula a rough one for the crystal, with no scattering calculated and the anharmonicity guessed from Poisson's ratio. In our test on 51 measured crystals, with r²SCAN's elastic constants, Slack's was typically off by a factor of 2.6, either way. The ground state's own program gives the stresses. Our own scripts fit the elastic constants to them, and apply the published formulas."}, "values": {"longitudinal_sound_speed_of_a_polycrystal_in_km/s": null, "shear_sound_speed_of_a_polycrystal_in_km/s": null, "Debye_mean_of_the_sound_speeds_in_km/s": null, "highest_sound_speed_in_any_direction_in_km/s": null, "lowest_sound_speed_in_any_direction_in_km/s": null, "acoustic_impedance_of_a_polycrystal_in_MRayl": null, "Debye_temperature_from_the_elastic_constants_in_K": null, "least_lattice_thermal_conductivity_at_300_K_by_Cahill's_model_in_W/(m_K)": null, "lattice_thermal_conductivity_at_300_K_by_Slack's_formula_in_W/(m_K)": null}, "structure": {"origin_choice": 2, "cell": {"a": 10.27}, "sites": [["Cd", "8a", 0.125, 0.125, 0.125], ["Cr", "16d", 0.5, 0.5, 0.5], ["S", "32e", 0.2656, 0.2656, 0.2656]], "relaxed_in": "revTPSS", "starting_structure": "a measured one from the Crystallography Open Database"}, "notes_on_the_results": {"notes": ["Sound, from the elastic constants by VASP's revTPSS: not settled. A strained cell lies 0.5 meV per atom lower than it would if its stress were linear in the strain, so the stresses give no reliable elastic constants. That can happen where a strain lets an open shell's orbitals or spins settle into another state, or where the crystal is near an instability."]}, "run_times": {"this_calculation": ["The learned potential PET-OMat, finite-difference Hessian to precondition DFT's relaxation, 4 runs: from 9 s (14 atoms) to 12 s (28 atoms) on 4 vCPUs (AMD EPYC), summing to 39 s.", "VASP, revTPSS relaxation (28 atoms, 16 k-points, spin-polarised, 4 steps): 83 min on 16 vCPUs (Intel Xeon).", "VASP, revTPSS single point (28 atoms, 32 k-points, spin-polarised): 26 min on 16 vCPUs (Intel Xeon).", "VASP, revTPSS relaxation in a fixed cell for the elastic constants, 3 runs (14 atoms, 6×6×6 k-mesh, spin-polarised): from 5.3 min (2 steps) to 38 min (3 steps) on 16 vCPUs, summing to 70 min.", "Together these used 48 vCPU-hours."]}}